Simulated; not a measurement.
{"formula": "CaPt2Si2", "space_group": "I4/mmm", "property": "relaxed structure and formation energy", "method": {"name": "r²SCAN", "program": "our DFT code", "known_error": "On alloys and other crystals with few anions or none in our tests, it missed measured formation enthalpies by 0.05 eV per atom and volumes by 1.5% on average. Its competing phases and elements may have used any of our builds. Put on one zero, their energies agreed within 0.13 meV per atom in nine of ten, but about one magnetic run in fifty ended in another state."}, "notes": ["A learned potential took the relaxation's first steps, and DFT finished it. No distortion of lower symmetry was looked for, except any that an order of spins or orbitals brings, so the crystal may be unstable against one.", "The values with spin–orbit coupling rest on a further run, with no atom moved. All the others leave it out. In our tests on six compounds, our DFT code and VASP differed by 0.01 eV per atom on average in the coupling's effect on the formation energy.", "The hull is built from a list of measured and predicted phases of these elements, in the same method. Most of those were relaxed by a learned potential and then loosely by DFT, which in a few left the potential's cell as it was.", "In our tests the cohesive energies of 22 transition metals missed by 0.4 eV per atom on average, and a compound carries its elements' errors in proportion.", "The states at the Fermi level are averaged over about 0.1 eV.", "The formation energy is relative to fcc Ca, fcc Pt and diamond Si."], "structure": {"cell": {"a": 4.203, "c": 9.853}, "sites": [["Ca", "2a", 0, 0, 0], ["Pt", "4d", 0, 0.5, 0.25], ["Si", "4e", 0, 0, 0.3774]], "relaxed_in": "r²SCAN", "before_relaxation": {"source": "a calculated one from the Alexandria database", "space_group": "I4/mmm", "cell": {"a": 4.242, "c": 9.864}, "sites": [["Ca", "2a", 0, 0, 0], ["Pt", "4d", 0, 0.5, 0.25], ["Si", "4e", 0, 0, 0.3773]]}}, "values": {"formation_energy_eV_per_atom": -0.961, "energy_above_hull_meV_per_atom": 52, "cohesive_energy_eV_per_atom": 5.52, "band_gap_eV": 0.0, "states_at_fermi_level_per_eV_per_atom": 0.47, "unenhanced_sommerfeld_coefficient_mJ_per_K2_per_mol_of_atoms": 1.11, "density_g_per_cm3": 9.28, "volume_Å3_per_atom": 17.41, "magnetic_order": "none", "formation_energy_with_spin_orbit_eV_per_atom": -0.942, "band_gap_with_spin_orbit_eV": 0.0, "states_at_fermi_level_with_spin_orbit_per_eV_per_atom": 0.48, "dimensions_of_bonding": 3, "is_polar": false, "nearest_neighbours_Å": {"Si–Si": 2.42, "Pt–Si": 2.45, "Ca–Si": 3.21}, "neighbours": {"Ca": "8 Si at 3.21 Å and 8 Pt at 3.24 Å [2 more Si at 3.72 Å]", "Pt": "4 Si at 2.45 Å, 4 Pt at 2.97 Å and 4 Ca at 3.24 Å", "Si": "1 Si at 2.42 Å, 4 Pt at 2.45 Å and 4 Ca at 3.21 Å [1 more Ca at 3.72 Å]"}, "lowest_mixture_of_other_formulas": [{"formula": "CaPt3Si2", "space_group": "C2/m", "share_of_atoms": 0.436, "formation_energy_eV_per_atom": -0.988, "structure_is_by_analogy": true}, {"formula": "Ca2Pt3Si5", "space_group": "Ibam", "share_of_atoms": 0.364, "formation_energy_eV_per_atom": -0.881, "structure_is_from": "the Materials Project"}, {"formula": "Ca3Pt4Si4", "space_group": "Immm", "share_of_atoms": 0.2, "formation_energy_eV_per_atom": -1.027, "structure_is_from": "Alexandria"}], "energy_above_that_mixture_meV_per_atom": -4}, "notes_on_the_results": {"notes": ["The crystal lies 52 meV per atom above another structure of this formula, one built by analogy with a form of CaPt₂Ge₂, in space group P4/nmm. That structure has a formation energy of −1.013 eV per atom and 17.4 Å³ per atom, and is listed with 10 atoms in its primitive cell. On its own mesh of k-points, that structure's gap is zero in r²SCAN.", "The relaxed crystal is itself among the listed phases, one built by analogy with a form of CaPd₂Si₂.", "No lower state came from starting with parallel or opposed spins."]}, "run_times": {"relaxation_and_ground_state": ["The learned potential PET-MAD, first guess at the structure, which DFT may not use (5 atoms): 14 s on 4 vCPUs (AMD EPYC).", "Our DFT code, r²SCAN single point, 13 runs: from 7 s (5 atoms, 400 k-points, light settings) to 27 s (10 atoms, 216 k-points, spin-polarised, light settings) on 4 vCPUs (Intel Xeon), summing to 2.8 min.", "Our DFT code, r²SCAN relaxation, 2 runs (5 atoms): 9 s (512 k-points, 4 steps) and 18 s (972 k-points, 5 steps) on 4 vCPUs (Intel Xeon).", "Our DFT code, r²SCAN single point with band energies (5 atoms, 512 k-points, bands at 210 k-points): 9 s on 4 vCPUs (Intel Xeon).", "Our DFT code, r²SCAN single point with density of states (5 atoms, 243 k-points, 1,944-point k-mesh for the density of states): 7 s on 4 vCPUs (Intel Xeon).", "Our DFT code, r²SCAN+SOC single point with density of states (5 atoms, 243 k-points, 1,944-point k-mesh for the density of states): 15 s on 16 vCPUs (Intel Xeon).", "Together these used 19 vCPU-minutes."]}}